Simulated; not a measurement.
{"formula": "La6CoIn2C", "space_group": "R-3", "property": "optical response and colour of a metal", "method": {"name": "r²SCAN", "program": "dft", "known_error": "In our tests on 21 metals, its reflectance near 633 nm missed the measured one by 4 percentage points in the median, but by 19 to 28 in copper, TiN and AuAl₂, and in an earlier test by 38 in VN."}, "notes": ["The spectrum is that of independent particles, without local fields or spin–orbit coupling. The free electrons' damping isn't calculated, but taken as 0.1 eV. The transitions between bands are smeared by 0.1 eV, and their lifetimes, which would smooth peaks and dips, are left out.", "A reflectance is a flat surface's at normal incidence, and the colour is that of its mirror reflection in daylight. They and ε are means over polarisations. The film is free-standing and has that mean ε, and the sunlight is AM1.5G. The sphere is far smaller than the wavelength, and a value for a range is a mean over photon energy. The dip is the lowest clear local minimum from 390 to 750 nm, and its place is only rough.", "r²SCAN misplaces the f levels of La, so the transitions from or to them are unreliable.", "The lowest plasmon is taken as the first energy at which ε₁ rises through zero with an ε₂ under 2, or under 5 if that zero is sharp. The strongest peak of energy loss can lie far higher. Over 8 eV ε₁ often grazes zero, so the plasmon can be many eV wide, and another zero could have counted. Its energy hasn't been tested against measurement.", "The remaining notes are on the crystal's structure and ground state.", "r²SCAN puts the magnetic metals Cr, Fe and Co too low in energy beside many of their compounds, so one that has been made can seem unstable, most of all where that element is among its competing phases."], "values": {"unscreened_plasma_energy_of_free_electrons_eV": 2.27, "least_unscreened_plasma_energy_over_polarisations_eV": 2.16, "polarisation_of_plasmon_and_onset": "none, as they are those of the mean ε", "lowest_plasmon_eV": 11.05, "interband_onset_eV": null, "reflectance_percent": {"450 nm": 52, "550 nm": 53, "633 nm": 50, "650 nm": 49}, "permittivity_at_633_nm": {"ε1": 4.3, "ε2": 19}, "dip_in_reflectance": {"wavelength_nm": 690, "reflectance_percent": 48}, "interband_ε2": {"0.5 eV": 43, "0.75 eV": 45, "1 eV": 35, "1.25 eV": 26, "1.5 eV": 20, "2 eV": 20, "3 eV": 12, "5 eV": 6.5}, "colour_CIELAB": {"L*": 78, "a*": -2, "b*": 1, "C*": 2}, "sunlight_absorbed_by_an_opaque_piece_percent": 45, "daylight_through_a_10_nm_film_percent": 23, "width_of_hyperbolic_range_eV": 0.0, "absorption_of_a_small_sphere_in_water_um2_per_um3": {"400 to 700 nm": 16, "700 to 1350 nm": 6.1}, "mean_interband_ε2_from_800_to_2500_nm": 34}, "structure": {"cell": {"a": 7.517, "c": 18.204}, "sites": [["La", "18f", 0.0082, 0.4564, 0.2479], ["Co", "3a", 0, 0, 0], ["In", "6c", 0, 0, 0.2513], ["C", "3b", 0, 0, 0.5]], "relaxed_in": "r²SCAN", "starting_structure": "a calculated one from the Alexandria database"}, "ground_state": {"method": "r²SCAN", "program": "dft", "energy_above_hull_meV_per_atom": 83, "magnetic_order": "none"}, "notes_on_the_results": {"notes": ["The free electrons' plasma energy is 2.27 eV (2.3 across c and 2.2 along c). The mean ε₁ first rises through zero at 0.39 eV, but with an ε₂ of 56 that is too damped to count as a plasmon. The lowest zero that is sharp, or has little loss, is the plasmon at 11.05 eV.", "The mean ε₂ of the transitions between bands is already over 1 at 0.3 eV, the lowest energy that is looked at, so no onset is given. A clear window, in which it stays under 1 just above the plasmon, is looked for only where the plasmon lies under 5 eV.", "At 633 nm, depending on the polarisation, it reflects 51% across c and 48% along c, a contrast of 3 points.", "The absorption of a small sphere of it in water has no strong, clear peak between 0.5 and 5 eV, but rises to 82 μm² per μm³ by 5 eV. The sphere's plasmon needs ε₁ near −3.5 and a small ε₂.", "From 1.04 eV to 1.53 eV, ε₁ is negative for one polarisation and positive for another, and that is the widest of several such stretches. But to count as hyperbolic it has to be larger in size than ε₂ in both, and no such range is 0.05 eV wide. Within that stretch it comes nearest at 1.23 eV, where ε is −3.7 + 28i across c and 3.6 + 26i along c.", "The remaining notes are on the crystal's structure and ground state.", "The crystal's relaxation began in space group P-1 with 10 atoms in the primitive cell, and ended within 0.03 Å of the higher symmetry of space group R-3."]}, "run_times": {"this_property": ["r²SCAN single point with independent-particle optics (10 atoms, 6×6×6 k-mesh, 216 bands, k·p interpolation between the k-points): 98 s on 16 vCPUs (AMD EPYC)."]}}